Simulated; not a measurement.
{"formula": "RbGa(HPO3)2", "space_group": "P6_3mc", "property": "spin–orbit splittings at the band edges", "method": {"name": "r²SCAN with spin–orbit coupling", "program": "dft", "known_error": "In our tests on 11 semiconductors with no atom heavier than tellurium, r²SCAN's split-off energies were typically 5% under the measured ones (in Carrier and Wei, arXiv:cond-mat/0403409), while its gaps are usually too narrow, and its spin splittings have had only one test against measurement (Sakano et al., arXiv:1205.3005)."}, "notes": ["The bands, and so the gap, were made self-consistent with spin–orbit coupling, with no atom moved.", "The remaining notes are on the crystal's structure and ground state.", "The gap in r²SCAN is typically 20 to 30% too narrow, by our tests."], "structure": {"cell": {"a": 5.278, "c": 12.788}, "sites": [["Rb", "2b", "1/3", "2/3", 0], ["Ga", "2b", "1/3", "2/3", 0.2938], ["H", "2a", 0, 0, 0.2365], ["H", "2b", "1/3", "2/3", 0.5616], ["P", "2a", 0, 0, 0.3451], ["P", "2b", "1/3", "2/3", 0.6713], ["O", "6c", 0.159, 0.841, 0.3838], ["O", "6c", 0.4942, 0.5058, 0.7013]], "relaxed_in": "r²SCAN", "starting_structure": "a calculated one from the Open Quantum Materials Database"}, "values": {"r²SCAN_gap_without_the_coupling_eV": 5.32, "r²SCAN_gap_with_the_coupling_eV": 5.32, "valence_top_at": "Γ", "conduction_bottom_at": "Γ", "valence_spin_splitting_meV": 0, "valence_spin_splitting_coefficient_α_eV_Å": "under 0.05", "conduction_spin_splitting_meV": 0, "conduction_spin_splitting_coefficient_α_eV_Å": "under 0.05"}, "ground_state": {"method": "r²SCAN", "program": "dft", "energy_above_hull_meV_per_atom": 2, "magnetic_order": "none"}, "notes_on_the_results": {"notes": ["Without the coupling, neither edge is a threefold level that lies clear of the other bands, so no split-off energy is given.", "Spins at the valence edge: the band's two branches lie within 1 meV of each other. Near Γ they have no splitting that is linear in k, or one with a coefficient under 0.05 eV Å.", "Spins at the conduction edge: the band's two branches lie within 1 meV of each other. Near Γ they have no splitting that is linear in k, or one with a coefficient under 0.05 eV Å. The fit gives about 0.008, which is too small to be resolved here."]}, "run_times": {"this_property": ["r²SCAN+SOC single point with band energies (24 atoms, 50 k-points, with a search for the band edges over many further k-points): 67 s on 16 vCPUs (Intel Xeon)."]}}